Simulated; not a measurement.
{"formula": "Na2Ca3HfO6", "space_group": "C2/m", "property": "band gap", "method": {"name": "HSE06, without phonons or spin–orbit coupling, but for the values that name the coupling", "program": "dft", "known_error": "In our tests on crystals other than halides to which it gave 4 to 6 eV, HSE06 missed 14 measured band gaps by 0.4 eV on average, nearly always too narrow, and 28 edges of absorption by as much, either way."}, "notes": ["The change that spin–orbit coupling makes to the gap is from HSE06 made self-consistent with it.", "Coordinates of k are in the reciprocal axes of the conventional cell."], "values": {"band_gap_eV": 5.66, "gap_type": "indirect", "valence_top_at": "Γ", "conduction_bottom_at": "zone-boundary point k = (0, 1, 0)", "least_direct_gap_eV": 5.91, "least_direct_gap_at": "zone-boundary point k = (0, 1, 0)", "band_gap_with_spin_orbit_eV": 5.64, "least_direct_gap_with_spin_orbit_eV": 5.9}, "structure": {"cell": {"a": 5.818, "b": 9.985, "c": 5.668, "beta": 110.29}, "sites": [["Na", "4g", 0, 0.1653, 0], ["Ca", "2c", 0, 0, 0.5], ["Ca", "4h", 0, 0.3286, 0.5], ["Hf", "2b", 0, 0.5, 0], ["O", "4i", 0.286, 0, 0.2365], ["O", "8j", 0.2287, 0.3512, 0.2429]], "relaxed_in": "r²SCAN", "starting_structure": "a calculated one from the Alexandria database"}, "ground_state": {"method": "r²SCAN", "program": "dft", "energy_above_hull_meV_per_atom": 31, "band_gap_eV": 4.57, "band_gap_with_spin_orbit_eV": 4.55, "magnetic_order": "none"}, "run_times": {"this_property": ["HSE06 single point with band energies, 2 runs (12 atoms): 17 s (3×3×3 k-mesh, bands at 1 k-point) and 18 s (36 k-points, bands at 3 k-points) on 16 vCPUs (Intel Xeon).", "HSE06+SOC single point with band energies (12 atoms, 3×3×3 k-mesh, bands at 1 k-point): 61 s on 16 vCPUs (Intel Xeon).", "Together these used 26 vCPU-minutes."]}}